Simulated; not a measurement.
{"series": "A metal's adatom takes a ligand from the terrace and desorbs (the element that it takes: F; the atoms of that element that it already has: 1; its other ligands, which are O atoms: 1; the atoms of that element on the cell's terrace: 1)", "what_changes": "the metal and its face", "about": "These values are gathered from the members' own records, and the series may have further members that aren't given here. A pair of members is compared in the methods that have both. The methods disagree on it if two put it in opposite orders, each by more than any stated margin, and it's otherwise too close to tell if one is within that margin. Signs are counted likewise. A percentage is null where the mean size is within the margin. Agreement between methods doesn't show that they're right.", "quantities": [{"quantity": "the barrier to the ligand's uptake, from the lowest earlier minimum, in eV", "methods_and_checks": [{"for": ["Mo on Mo(110)", "Nb on Nb(110)", "Ru on Ru(0001)", "Ta on Ta(110)", "W on W(110)"], "about": "Plane-wave PAW DFT on slabs in the DFT code, with no zero-point terms. A learned potential proposed the structures, r²SCAN+rVV10 converged them, and any other method is a single point on those. This sort of step hasn't been checked against measurements. In a related check of 14 measured bonds of H, O, Cl and I atoms to metals, r²SCAN+rVV10 overbound by a mean 12% (28% in the four with a halogen), where RPBE erred by 5%. RPBE has no dispersion term, so can put a state that dispersion binds, as it does a large adsorbed molecule, far too high. The methods' agreement is therefore also counted without it. Each member's path starts from just one arrangement. So a difference of several tenths of an eV, or as much as a barrier itself, may only reflect the side from which the ligand comes, or a missed path."}, {"for": ["Ru on Ru(10-10)"], "about": "Plane-wave PAW DFT on slabs in the DFT code, with no zero-point terms. A learned potential proposed the structures, r²SCAN+rVV10 converged them, and any other method is a single point on those. This sort of step hasn't been checked against measurements. In a related check of 14 measured bonds of H, O, Cl and I atoms to metals, r²SCAN+rVV10 overbound by a mean 12% (28% in the four with a halogen), where RPBE erred by 5%. The methods' agreement is therefore also counted without them. Each member's path starts from just one arrangement. So a difference of several tenths of an eV, or as much as a barrier itself, may only reflect the side from which the ligand comes, or a missed path."}], "members": [{"member": "Mo on Mo(110)", "note": "Its own record lists a doubt.", "r²SCAN+rVV10": 0.89, "rev-vdW-DF2": 0.81, "RPBE": 0.66}, {"member": "Nb on Nb(110)", "note": "Its own record lists a doubt. One of its adsorbed product's ligands still sits in a hollow of the terrace. The barrier counts from before a move of 2.0 Å to the path's start, whose own saddle wasn't located. ", "r²SCAN+rVV10": 0.67, "rev-vdW-DF2": 0.61, "RPBE": 0.62}, {"member": "Ru on Ru(0001)", "note": "Its own record lists a doubt. ", "r²SCAN+rVV10": 0.43, "rev-vdW-DF2": 0.42, "RPBE": 0.49}, {"member": "Ru on Ru(10-10)", "note": "Its own record lists a doubt.", "r²SCAN+rVV10": 0.66, "rev-vdW-DF2": 0.64, "RPBE": 0.59}, {"member": "Ta on Ta(110)", "note": "Its own record lists a doubt. The barrier counts from before a move of 1.9 Å to the path's start, whose own saddle wasn't located. Its path ends 0.34 eV above the lowest adsorbed product found. ", "r²SCAN+rVV10": 0.68, "rev-vdW-DF2": 0.67, "RPBE": 0.73}, {"member": "W on W(110)", "note": "Its own record lists a doubt. The barrier counts from before a move of 4.4 Å to the path's start, whose own saddle wasn't located. ", "r²SCAN+rVV10": 0.57, "rev-vdW-DF2": 0.49, "RPBE": 0.37}], "agreement": {"margin": 0.03, "rev-vdW-DF2 against r²SCAN+rVV10": {"on_each_member's_sign": {"agree": 6, "disagree": 0}, "on_each_pair's_order": {"agree": 12, "disagree": 0, "too_close_to_tell": 3}, "mean_difference": -0.0433, "mean_absolute_difference_as_percent_of_the_mean_size": 6.7, "mean_absolute_difference_in_changes_between_members_as_percent_of_their_mean_size": 22.7}, "RPBE against r²SCAN+rVV10": {"on_each_member's_sign": {"agree": 6, "disagree": 0}, "on_each_pair's_order": {"agree": 10, "disagree": 2, "too_close_to_tell": 3}, "mean_difference": -0.0733, "mean_absolute_difference_as_percent_of_the_mean_size": 16.9, "mean_absolute_difference_in_changes_between_members_as_percent_of_their_mean_size": 84.1}}}, {"quantity": "the reaction energy of the ligand's uptake, to the lowest adsorbed product found, in eV", "methods_and_checks": [{"for": ["Mo on Mo(110)", "Nb on Nb(110)", "Ru on Ru(0001)", "Ta on Ta(110)", "W on W(110)"], "about": "Plane-wave PAW DFT on slabs in the DFT code, with no zero-point terms. A learned potential proposed the structures, r²SCAN+rVV10 converged them, and any other method is a single point on those. This sort of step hasn't been checked against measurements. In a related check of 14 measured bonds of H, O, Cl and I atoms to metals, r²SCAN+rVV10 overbound by a mean 12% (28% in the four with a halogen), where RPBE erred by 5%. RPBE has no dispersion term, so can put a state that dispersion binds, as it does a large adsorbed molecule, far too high. The methods' agreement is therefore also counted without it."}, {"for": ["Ru on Ru(10-10)"], "about": "Plane-wave PAW DFT on slabs in the DFT code, with no zero-point terms. A learned potential proposed the structures, r²SCAN+rVV10 converged them, and any other method is a single point on those. This sort of step hasn't been checked against measurements. In a related check of 14 measured bonds of H, O, Cl and I atoms to metals, r²SCAN+rVV10 overbound by a mean 12% (28% in the four with a halogen), where RPBE erred by 5%. The methods' agreement is therefore also counted without them."}], "members": [{"member": "Mo on Mo(110)", "note": "Its own record lists a doubt.", "r²SCAN+rVV10": 0.53, "rev-vdW-DF2": 0.46, "RPBE": 0.31}, {"member": "Nb on Nb(110)", "note": "Its own record lists a doubt. One of its adsorbed product's ligands still sits in a hollow of the terrace.", "r²SCAN+rVV10": 0.58}, {"member": "Ru on Ru(0001)", "note": "Its own record lists a doubt.", "r²SCAN+rVV10": 0.15, "rev-vdW-DF2": 0.15, "RPBE": 0.25}, {"member": "Ru on Ru(10-10)", "note": "Its own record lists a doubt.", "r²SCAN+rVV10": 0.5, "rev-vdW-DF2": 0.45, "RPBE": 0.37}, {"member": "Ta on Ta(110)", "note": "Its own record lists a doubt.", "r²SCAN+rVV10": 0.32, "rev-vdW-DF2": 0.2, "RPBE": 0.1}, {"member": "W on W(110)", "note": "Its own record lists a doubt.", "r²SCAN+rVV10": 0.37, "rev-vdW-DF2": 0.33, "RPBE": 0.27}]}, {"quantity": "the desorption energy of the lowest adsorbed product found, in eV", "methods_and_checks": [{"for": ["Mo on Mo(110)", "Nb on Nb(110)", "Ru on Ru(0001)", "Ta on Ta(110)", "W on W(110)"], "about": "Plane-wave PAW DFT on slabs in the DFT code, with no zero-point terms. A learned potential proposed the structures, r²SCAN+rVV10 converged them, and any other method is a single point on those. This sort of step hasn't been checked against measurements. In a related check of 14 measured bonds of H, O, Cl and I atoms to metals, r²SCAN+rVV10 overbound by a mean 12% (28% in the four with a halogen), where RPBE erred by 5%. RPBE has no dispersion term, so can put a state that dispersion binds, as it does a large adsorbed molecule, far too high. The methods' agreement is therefore also counted without it."}, {"for": ["Ru on Ru(10-10)"], "about": "Plane-wave PAW DFT on slabs in the DFT code, with no zero-point terms. A learned potential proposed the structures, r²SCAN+rVV10 converged them, and any other method is a single point on those. This sort of step hasn't been checked against measurements. In a related check of 14 measured bonds of H, O, Cl and I atoms to metals, r²SCAN+rVV10 overbound by a mean 12% (28% in the four with a halogen), where RPBE erred by 5%. The methods' agreement is therefore also counted without them."}], "members": [{"member": "Mo on Mo(110)", "note": "Its own record lists a doubt.", "r²SCAN+rVV10": 4.59, "rev-vdW-DF2": 4.4, "RPBE": 3.1}, {"member": "Nb on Nb(110)", "note": "Its own record lists a doubt. One of its adsorbed product's ligands still sits in a hollow of the terrace.", "r²SCAN+rVV10": 4.42, "rev-vdW-DF2": 3.92}, {"member": "Ru on Ru(0001)", "note": "Its own record lists a doubt.", "r²SCAN+rVV10": 4.61, "rev-vdW-DF2": 4.37, "RPBE": 2.97}, {"member": "Ru on Ru(10-10)", "note": "Its own record lists a doubt.", "r²SCAN+rVV10": 5.59, "rev-vdW-DF2": 5.5, "RPBE": 4.12}, {"member": "Ta on Ta(110)", "note": "Its own record lists a doubt.", "r²SCAN+rVV10": 4.86, "rev-vdW-DF2": 4.31, "RPBE": 3.24}, {"member": "W on W(110)", "note": "Its own record lists a doubt.", "r²SCAN+rVV10": 5.05, "rev-vdW-DF2": 4.6, "RPBE": 3.56}]}, {"quantity": "the reaction energy, to the product in the gas, in eV", "methods_and_checks": [{"for": ["Mo on Mo(110)", "Nb on Nb(110)", "Ru on Ru(0001)", "Ta on Ta(110)", "W on W(110)"], "about": "Plane-wave PAW DFT on slabs in the DFT code, with no zero-point terms. A learned potential proposed the structures, r²SCAN+rVV10 converged them, and any other method is a single point on those. This sort of step hasn't been checked against measurements. In a related check of 14 measured bonds of H, O, Cl and I atoms to metals, r²SCAN+rVV10 overbound by a mean 12% (28% in the four with a halogen), where RPBE erred by 5%. RPBE has no dispersion term, so can put a state that dispersion binds, as it does a large adsorbed molecule, far too high. The methods' agreement is therefore also counted without it."}, {"for": ["Ru on Ru(10-10)"], "about": "Plane-wave PAW DFT on slabs in the DFT code, with no zero-point terms. A learned potential proposed the structures, r²SCAN+rVV10 converged them, and any other method is a single point on those. This sort of step hasn't been checked against measurements. In a related check of 14 measured bonds of H, O, Cl and I atoms to metals, r²SCAN+rVV10 overbound by a mean 12% (28% in the four with a halogen), where RPBE erred by 5%. The methods' agreement is therefore also counted without them."}], "members": [{"member": "Mo on Mo(110)", "note": "Its own record lists a doubt.", "r²SCAN+rVV10": 5.12, "rev-vdW-DF2": 4.86, "RPBE": 3.4}, {"member": "Nb on Nb(110)", "note": "Its own record lists a doubt. One of its adsorbed product's ligands still sits in a hollow of the terrace.", "r²SCAN+rVV10": 5.0, "rev-vdW-DF2": 4.44, "RPBE": 3.01}, {"member": "Ru on Ru(0001)", "note": "Its own record lists a doubt.", "r²SCAN+rVV10": 4.76, "rev-vdW-DF2": 4.52, "RPBE": 3.21}, {"member": "Ru on Ru(10-10)", "note": "Its own record lists a doubt.", "r²SCAN+rVV10": 6.09, "rev-vdW-DF2": 5.94, "RPBE": 4.48}, {"member": "Ta on Ta(110)", "note": "Its own record lists a doubt.", "r²SCAN+rVV10": 5.18, "rev-vdW-DF2": 4.51, "RPBE": 3.34}, {"member": "W on W(110)", "note": "Its own record lists a doubt.", "r²SCAN+rVV10": 5.42, "rev-vdW-DF2": 4.93, "RPBE": 3.82}], "agreement": {"margin": 0.03, "all methods but RPBE": {"on_each_member's_sign": {"agree": 6, "disagree": 0}, "on_each_pair's_order": {"agree": 12, "disagree": 2, "too_close_to_tell": 1}}, "all methods": {"on_each_member's_sign": {"agree": 6, "disagree": 0}, "on_each_pair's_order": {"agree": 12, "disagree": 2, "too_close_to_tell": 1}}, "rev-vdW-DF2 against r²SCAN+rVV10": {"on_each_member's_sign": {"agree": 6, "disagree": 0}, "on_each_pair's_order": {"agree": 12, "disagree": 2, "too_close_to_tell": 1}, "mean_difference": -0.395, "mean_absolute_difference_as_percent_of_the_mean_size": 7.5, "mean_absolute_difference_in_changes_between_members_as_percent_of_their_mean_size": 47.6}, "RPBE against r²SCAN+rVV10": {"on_each_member's_sign": {"agree": 6, "disagree": 0}, "on_each_pair's_order": {"agree": 13, "disagree": 2}, "mean_difference": -1.72, "mean_absolute_difference_as_percent_of_the_mean_size": 32.7, "mean_absolute_difference_in_changes_between_members_as_percent_of_their_mean_size": 38.0}}}]}